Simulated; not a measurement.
{"formula": "CsMnP4O12", "space_group": "P2_1", "property": "orbital make-up of the electronic states", "method": {"name": "r²SCAN+U (U = 1.7 eV on Mn), with Löwdin's projections of the states", "program": "our DFT code", "known_error": "In our tests on eleven compounds of Cr to Ni, VASP's U, which acts on other orbitals than our DFT code's, gave the d states 1 to 9 points more of the valence edge, in one made the lowest empty state another band's, and moved the d states' centre up by up to 0.4 eV and the anion's p down by up to 0.6 in the five where those were compared, while another choice of orbitals often changes a share by 10 to 60% of itself."}, "notes": ["Our DFT code projects the states on free atoms' orbitals, made orthogonal by Löwdin's method, and our own script averages over energy, so counts and shares are approximate.", "A shell's centre is the mean energy of the middle 80% of its filled states, over all its element's atoms, and its marks are the means around their 10% and 90% points. Its count includes its share of the bonds, so a formally empty shell has one too.", "Energies are from the valence-band top, and states are counted down to −12 eV, or −17 for Cs 5p. A shell may have gaps between its marks, so its centre is a mean and needn't be a level. Weight in a distant band can pull a mark far out, and the centre too.", "The U lowers the filled states of the shell that it acts on and raises the empty ones, so these figures depend on its size.", "The shares of the highest filled and the lowest empty state are means over any states that are degenerate with them. Those within 0.3 eV can differ, since a flatter band nearby can outweigh that state.", "The rest of the states lies in shells that aren't named, such as most elements' outer s, or in no orbital, as between the atoms. Most metals' empty p shells aren't projected on, so their neighbours' counts and shares take in part of that weight.", "The empty d shell of Cs isn't projected on, so the other atoms' shares take in part of that weight.", "These states are calculated without spin–orbit coupling, which would split Cs 5p.", "The remaining notes are on the crystal's structure and ground state.", "In our tests on oxides, the gap in r²SCAN with a U missed measured ones by 0.5 eV on average, and was about as often too wide as too narrow.", "r²SCAN+U can choose the wrong magnetic order, or give one to a crystal that really has none."], "caution": "Some of these results are doubtful; see the notes after them.", "values": {"filled_shells": {"Cs 5p": {"electrons_per_atom": 6.0, "centre_eV": -5.61, "lower_mark_eV": -6.0, "upper_mark_eV": -4.3}, "Mn 3d": {"electrons_per_atom": 4.8, "centre_eV": -3.44, "lower_mark_eV": -6.3, "upper_mark_eV": -0.7}, "P 3p": {"electrons_per_atom": 1.1, "centre_eV": -6.25, "lower_mark_eV": -10.6, "upper_mark_eV": -2.1}, "O 2p": {"electrons_per_atom": 5.0, "centre_eV": -3.53, "lower_mark_eV": -7.9, "upper_mark_eV": -1.0}}, "shares_within_0.3_eV_of_the_valence_band_top_percent": {"O 2p": 52, "Mn 3d": 40, "P 3p": 2, "the rest": 5}, "shares_within_0.3_eV_of_the_conduction_band_bottom_percent": {"Mn 3d": 58, "O 2p": 31, "P 3p": 2, "the rest": 9}, "shares_of_the_highest_filled_state_percent": {"O 2p": 53, "Mn 3d": 41, "P 3p": 1, "the rest": 6}, "shares_of_the_lowest_empty_state_percent": {"Mn 3d": 58, "O 2p": 30, "P 3p": 2, "the rest": 9}, "other_spins_edge_below_the_valence_band_top_eV": 0.63, "other_spins_edge_above_the_conduction_band_bottom_eV": 2.06, "top_and_bottom_have_opposite_spins": false}, "structure": {"cell": {"a": 5.242, "b": 13.626, "c": 7.447, "beta": 102.32}, "sites": [["Cs", "2a", 0.1137, -0.0011, 0.3323], ["Mn", "2a", 0.0021, 0.2653, 0.0141], ["P", "2a", 0.2896, 0.6796, 0.3617], ["P", "2a", 0.3654, 0.3213, 0.4037], ["P", "2a", 0.4964, 0.9052, 0.9277], ["P", "2a", 0.5004, 0.6254, 0.0532], ["O", "2a", 0.1268, 0.2807, 0.2739], ["O", "2a", 0.135, 0.7602, 0.2456], ["O", "2a", 0.1594, 0.5904, 0.404], ["O", "2a", 0.2387, 0.897, 0.9769], ["O", "2a", 0.2467, 0.1327, 0.0038], ["O", "2a", 0.2736, 0.6817, 0.9394], ["O", "2a", 0.284, 0.3433, 0.9666], ["O", "2a", 0.337, 0.3757, 0.5675], ["O", "2a", 0.3967, 0.5147, 0.0425], ["O", "2a", 0.4431, 0.7283, 0.5477], ["O", "2a", 0.4684, 0.153, 0.7362], ["O", "2a", 0.4702, 0.8871, 0.7134]], "relaxed_in": "r²SCAN+U (U = 1.7 eV on Mn)", "starting_structure": "a measured one from the Crystallography Open Database"}, "ground_state": {"method": "r²SCAN+U", "program": "our DFT code", "energy_above_hull_meV_per_atom": 0, "magnetic_order": "ferromagnetic", "kind_of_order_is_decided_in_this_method": false}, "notes_on_the_results": {"notes": ["What a shell has below the lowest energy that is counted, as in the 2s bands of N, O and F, is left out, so its count can be short. That limit may run through a band here, so the marks and centres of P 3p may depend on it.", "The highest energy at which Cs 5p holds most of the states is −5.61 eV, with no empty range between that and the next filled states.", "The remaining notes are on the crystal's structure and ground state.", "The magnetic order is undecided, since the lowest states are too close to rank with confidence.", "The electrons with a U may settle in several states, and this is the lowest that a search found in this cell."]}, "run_times": {"this_property": ["Our DFT code, r²SCAN+U single point with density of states (36 atoms, 60 k-points, 352-point k-mesh for the density of states, spin-polarised): 10 min on 16 vCPUs (AMD EPYC)."]}}